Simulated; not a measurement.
{"formula": "TlCeP2Se6", "space_group": "P2_1/c", "property": "Bader charges", "method": {"name": "r²SCAN+rVV10, with Bader's analysis of the density", "program": "our DFT code", "known_error": "In our tests on over 100 crystals, our DFT code's and VASP's mean charges of an element differed by 0.01 e in the median, and by about 0.3 e at most, in perchlorates, where our DFT code's match a calculation with all the electrons."}, "notes": ["Sites are numbered by element in the order of the structure's list, and are given only where an element's atoms differ by 0.05 e or more.", "A Bader charge is not an oxidation state: in a salt it's usually smaller, and in an alloy it also counts how the atoms share the space.", "Our own script averages the atoms' charges, and gives any maximum of the density on a bond between two like atoms of a non-metal or metalloid to those atoms.", "The values leave out spin–orbit coupling.", "The remaining notes are on the crystal's structure and ground state.", "r²SCAN leaves the 4f electron of trivalent Ce at the Fermi level, which can make an insulator a metal. A partly filled 4f shell has several states in r²SCAN, and a calculation can end in one that is up to 0.1 eV per atom above the lowest.", "r²SCAN+rVV10 can choose the wrong magnetic order, or give one to a crystal that really has none."], "caution": "The crystal's structure or ground state is in some doubt; see the notes after the results.", "values": {"mean_charges_e": {"Tl": 0.61, "Ce": 1.84, "P": 0.41, "Se": -0.55}, "charges_of_unlike_sites_e": {"Se1": -0.5, "Se2": -0.51, "Se3": -0.54, "Se4": -0.57, "Se5": -0.56, "Se6": -0.59}, "mean_basin_volumes_Å3": {"Tl": 30.3, "Ce": 21.3, "P": 14.6, "Se": 30.9}}, "structure": {"cell": {"a": 12.311, "b": 7.741, "c": 11.869, "beta": 109.85}, "sites": [["Tl", "4e", 0.1291, 0.0918, 0.3754], ["Ce", "4e", 0.3481, 0.605, 0.5944], ["P", "4e", 0.2056, 0.6184, 0.2662], ["P", "4e", 0.3213, 0.0982, 0.7541], ["Se", "4e", 0.1041, 0.5179, 0.3687], ["Se", "4e", 0.1237, 0.7109, 0.0826], ["Se", "4e", 0.2094, 0.209, 0.1377], ["Se", "4e", 0.3273, 0.6847, 0.8657], ["Se", "4e", 0.4078, 0.1936, 0.9372], ["Se", "4e", 0.4472, 0.5255, 0.1842]], "relaxed_in": "r²SCAN+rVV10", "starting_structure": "a calculated one from the Materials Project"}, "ground_state": {"method": "r²SCAN+rVV10", "program": "our DFT code", "energy_above_hull_meV_per_atom": 0, "magnetic_order": "ferromagnetic"}, "notes_on_the_results": {"notes": ["The remaining notes are on the crystal's structure and ground state.", "Beside the open 4f shell of trivalent Ce, the gap in r²SCAN+rVV10 usually opens at the 4f levels, and one of this size was typically a third of HSE06's in our tests."]}, "run_times": {"this_property": ["Our DFT code, r²SCAN+rVV10 single point with Bader charges (40 atoms, 36 k-points, spin-polarised): 8.9 min on 32 vCPUs (AMD EPYC)."]}}